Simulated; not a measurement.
{"title": "the dangling bond of (*Ge)₃Ge• taking F from C₂F₆, on Ge(111), with one H on each top Ge atom", "sort": "a dangling bond's halogenation", "process": "chemical etching, by neutral molecules or atoms in a vacuum, with no ions, light or solvent", "equation": "(*Ge)₃Ge• + C₂F₆(g) → (*Ge)₃GeF + CF₃(CF₂)(g)", "notation": "A star marks an atom that is bound to the rest of the solid, a dot a dangling bond, and (g) one molecule or atom in the gas.", "surface": "Ge(111), with one H on each top Ge atom. On the reacting Ge atom, H was taken off, which leaves a dangling bond.", "molecules": ["C₂F₆, hexafluoroethane"], "series": [{"series": "A dangling bond takes a halogen from a molecule (the surface: Ge(111), with one H on each top Ge atom; the site: 1; the atom's end groups: none; the atom's bonds to the solid: 3)", "what_changes": "the etchant", "here": "C₂F₆"}, {"series": "A dangling bond takes a halogen from a molecule (the etchant: C₂F₆; the atom's end groups: none; the atom's bonds to the solid: 3)", "what_changes": "the surface and its site", "here": "Ge(111), with one H on each top Ge atom; site 1; (*Ge)₃Ge"}], "method": {"slab": "The slab was cut from the bulk crystal, with 3 bilayers and an H-capped back. The lowest bilayer and its H are held. For this record DFT relaxed all but the 27 held atoms of the slab's 71 (Ge₅₄H₁₇), in a periodic cell of 12.00 by 12.00 Å at 120° (1.25 nm²) that is 27.5 Å high. The cell's sides and the held atoms' places were set beforehand, with our DFT code, another plane-wave PAW code.", "dft": "Plane-wave PAW DFT in VASP 6.6.1, with a cutoff of 500 eV, a 2×2 mesh of k-points shifted from Γ by 0.5 and 0.5 of a step, Gaussian smearing of 0.01 eV and a dipole correction. Each gas is one molecule in a box, at the same cutoff. The PAW datasets are VASP's C_GW_new, F_GW_new, Ge_GW, Ge_d and H_GW, whose projectors are applied in real space on slabs. Of an element's two, the one with the d shell as valence is for its atoms in the bonds that the search named, those that leave, those bound to N, O or F before the step, and a gas's. Structures were converged on r²SCAN+rVV10's own forces, to 0.045 eV/Å unless a doubt says otherwise, by our optimiser, in which a learned potential only chooses the next point. Each energy is then a single point from a fresh start, with its total moment held at a whole number. Where a closed shell on a slab had orbitals that polarise easily, or a narrow gap, a start with opposed moments was tried too, and a triplet if that won, if the gap was narrow or, in r²SCAN+rVV10, if one atom had filled and empty levels close together. A molecule with a small gap was tried at other total moments. Other methods began from r²SCAN+rVV10's moments, and on a slab kept an open shell's total. The lowest state is given, and that search can miss a lower one. The values in HSE06-D3(BJ), rev-vdW-DF2 and RPBE are such single points on r²SCAN+rVV10's structures, and not those methods' own minima or saddles. RPBE has no dispersion term, so can put a state that dispersion binds, as it does a large adsorbed molecule, far too high. Short launches in RPBE start each run, seed its spins, and print the charges of r²SCAN+rVV10's orbitals, which they then hold still. Their energies and forces, of which VASP can warn, aren't used. HSE06's exact exchange is on VASP's coarser grid (PRECFOCK = Fast), which by an estimate puts about 1% of such cases off by 0.02 to 0.05 eV, or over 10% of a small value.", "search": "Paths were searched with the potential PET-MAD (PET-MAD-S 1.6, learned from r²SCAN without spin), with D3(BJ) added. From 1 choice of reacting atoms it relaxed 112 poses with the bonds half made, tried to climb from 16 of them to saddles, and drove the bonds from 10 other starts, and found 19 paths, repeats included. One of the lowest paths was then tried in DFT. Each saddle has a negative curvature in DFT, and was followed down on both sides. A lower path, or another reaction altogether, may exist. Any barrier between the gas and the path's start wasn't searched for in DFT. Beside those counts, a second search from 38 new starts, with another learned potential, offered DFT one further path. The path that is given came from it. The lowest product was also sought by a second search, from new starts.", "clusters": "A value “on a cluster” is the slab's in HSE06-D3(BJ), plus the named method's less HSE06-D3(BJ)'s on C2H9F6Ge4, which is cut from each structure around the reacting atoms, with H on its 9 cut bonds. A gas is its own cluster. Those runs are PySCF's, all-electron and scalar-relativistic (X2C), with density fitting and no counterpoise correction. The functionals are in x2c-TZVPPall with added diffuse functions, and the VV10 and rVV10 terms are evaluated on densities that were converged without them. Whatever the cluster leaves out, such as most of a molecule's binding by dispersion, stays the hybrid's. As a test of the cut, the change from r²SCAN+rVV10 to HSE06-D3(BJ) in the barrier differs by 0.04 eV between cluster and slab, or 4% of that value. In six steps of deposition, ωB97M-V's values on a cluster lay a mean 0.07 eV (6%) from its values on the whole slab in our DFT code, mostly binding more, and 0.19 eV (25%) for one adsorption.", "zero_point_terms": "They are harmonic, from the vibrations of 12 atoms at and around the reacting bonds, with all the others held. DFT's are from central differences of 0.03 Å, which soften the turning of an X–H, so that a free H₂'s or HF's reads up to about 200i cm⁻¹. "}, "known_errors": ["For five abstractions of H from silanes and germane by H or Br atoms in the gas, whose measured activation energies are 0.03 to 0.22 eV, r²SCAN+rVV10 and HSE06-D3(BJ) gave no barrier, and CCSD(T) on r²SCAN+rVV10's paths was 67% too low, so all missed our mark. These checks, and any counts of repeated searches, are from calculations in our DFT code, another code. The quickest 26 of 28 steps that were searched afresh in both codes had the same sort of outcome, though in one a search found only a part of the path. Their r²SCAN+rVV10 barriers and other energies differed by a mean 0.018 eV (under 2%), and by at most 0.05 eV but for two reaction energies (0.13 and 0.28 eV), whose searches probably found different products. The other 2 weren't compared.", "In a random 44 steps with a whole barrier, a harder search from another seed moved that by a mean 0.04 eV (3%), and lowered no highest saddle by over 0.05 eV, but in two it found only a barrier 0.3 or 0.5 eV (5 or 48%) higher. Of eight with a partial or stray path, it lowered one by 1.05 eV (75% of those barriers' mean). Of 11 with no barrier, it gave a saddle in one. ", "Energies are electronic ones, extrapolated to no smearing, with no zero-point, thermal or entropy terms and no spin–orbit coupling. They hold for this slab and coverage, and the slab's size wasn't varied for this case."], "doubts": ["Semilocal DFT spreads an unpaired electron too widely, which usually lowers a radical's barriers, and can remove them."], "reacting_bonds": {"mechanism_searched": "The reacting Ge atom takes F from the molecule, whose rest leaves as a radical.", "site_and_mechanism": "directly", "bonds_to_form": ["Ge46–F72"], "bonds_to_break": ["F72–C73"]}, "outcome": "One saddle was found on the path.", "values": [{"quantity": "barrier", "definition": "The energy of the saddle less that of the path's start.", "eV": {"r²SCAN+rVV10": 1.19, "HSE06-D3(BJ)": 1.46, "rev-vdW-DF2": 0.99, "RPBE": 1.19, "ωB97M-V on a cluster": 1.65}, "agreement": "The slab's 3 methods with dispersion span 0.47 eV, or 39% of r²SCAN+rVV10's value.", "zero_point_term_to_add_eV": {"r²SCAN+rVV10": -0.08}}, {"quantity": "saddle's energy from the gas", "definition": "The energy of the saddle less that of the reactants apart. It's negative where the saddle lies below the gas's level.", "eV": {"r²SCAN+rVV10": 1.06, "HSE06-D3(BJ)": 1.34, "rev-vdW-DF2": 0.87, "RPBE": 1.18, "ωB97M-V on a cluster": 1.53}, "agreement": "The slab's 3 methods with dispersion agree on the sign, and span 0.47 eV, or 44% of r²SCAN+rVV10's value. RPBE, without dispersion, has the same sign as r²SCAN+rVV10.", "zero_point_term_to_add_eV": {"r²SCAN+rVV10": -0.08}}, {"quantity": "reverse barrier", "definition": "The energy of the saddle less that of the path's end.", "eV": {"r²SCAN+rVV10": 0.85, "HSE06-D3(BJ)": 1.01, "rev-vdW-DF2": 0.57, "RPBE": 0.74, "ωB97M-V on a cluster": 1.18}, "agreement": "The slab's 3 methods with dispersion span 0.44 eV, or 52% of r²SCAN+rVV10's value.", "zero_point_term_to_add_eV": {"r²SCAN+rVV10": -0.01}}, {"quantity": "adsorption energy", "definition": "The energy of the path's start less that of the reactants apart. It's negative where the gas binds, before it reacts. Only places near the reacting sites were searched.", "eV": {"r²SCAN+rVV10": -0.12, "HSE06-D3(BJ)": -0.12, "rev-vdW-DF2": -0.12, "RPBE": -0.01, "ωB97M-V on a cluster": -0.11}, "agreement": "The slab's 3 methods with dispersion agree on the sign, and span 0.00 eV, or 0% of r²SCAN+rVV10's value.", "zero_point_term_to_add_eV": {"r²SCAN+rVV10": 0.0}}, {"quantity": "reaction energy", "definition": "The energy of the products apart less that of the reactants apart. It's negative where the step releases energy. The surface after was relaxed from this path's end, and may not be in its lowest form.", "eV": {"r²SCAN+rVV10": 0.45, "HSE06-D3(BJ)": 0.52, "rev-vdW-DF2": 0.52, "RPBE": 0.41, "ωB97M-V on a cluster": 0.57}, "agreement": "The slab's 3 methods with dispersion agree on the sign, and span 0.07 eV, or 16% of r²SCAN+rVV10's value. RPBE, without dispersion, has the same sign as r²SCAN+rVV10.", "zero_point_term_to_add_eV": {"r²SCAN+rVV10": -0.07}}, {"quantity": "reaction energy before anything leaves", "definition": "The energy of the path's end less that of the reactants apart.", "eV": {"r²SCAN+rVV10": 0.21, "HSE06-D3(BJ)": 0.33, "rev-vdW-DF2": 0.3, "RPBE": 0.44, "ωB97M-V on a cluster": 0.36}, "agreement": "The slab's 3 methods with dispersion agree on the sign, and span 0.12 eV, or 57% of r²SCAN+rVV10's value. RPBE, without dispersion, has the same sign as r²SCAN+rVV10.", "zero_point_term_to_add_eV": {"r²SCAN+rVV10": -0.07}}, {"quantity": "desorption energy of what leaves", "definition": "The energy of the products apart less that of the path's end. It includes the surface's relaxation afterwards, and no barrier to it was searched for.", "eV": {"r²SCAN+rVV10": 0.24, "HSE06-D3(BJ)": 0.2, "rev-vdW-DF2": 0.22, "RPBE": -0.03, "ωB97M-V on a cluster": 0.21}, "agreement": "The slab's 3 methods with dispersion agree on the sign, and span 0.04 eV, or 17% of r²SCAN+rVV10's value.", "zero_point_term_to_add_eV": {"r²SCAN+rVV10": 0.0}}], "rate_constants": {"about": "log₁₀ of rates in s⁻¹ over one saddle at one site, by harmonic transition-state theory. Each takes its method's energies, and r²SCAN+rVV10's quantum vibrations of the atoms that the zero-point terms cover, with those under 50 cm⁻¹ raised to that. The spread is that of the methods with dispersion. It isn't the whole error, since tunnelling, other paths, anharmonic motion and the other atoms' entropy are left out. None is given where a barrier is too low for the theory, or from a molecule that the method binds by under 3kT. They haven't been checked against measurements, and aren't rates of growth or etching.", "tables": [{"of": "From the gas over the saddle. It's for a free site and an ideal gas at 1 Torr, and holds while adsorbed molecules mostly desorb again. None is given where they would mostly fill the site.", "rates": [{"celsius": 25, "log10_per_second": {"r²SCAN+rVV10": -15.7, "HSE06-D3(BJ)": -20.2, "rev-vdW-DF2": -12.4, "RPBE": -17.6, "ωB97M-V on a cluster": -23.6}, "spread_in_decades": 11.2}, {"celsius": 250, "log10_per_second": {"r²SCAN+rVV10": -7.8, "HSE06-D3(BJ)": -10.4, "rev-vdW-DF2": -5.9, "RPBE": -8.9, "ωB97M-V on a cluster": -12.3}, "spread_in_decades": 6.4}, {"celsius": 600, "log10_per_second": {"r²SCAN+rVV10": -3.4, "HSE06-D3(BJ)": -4.9, "rev-vdW-DF2": -2.2, "RPBE": -4.0, "ωB97M-V on a cluster": -6.1}, "spread_in_decades": 3.9}]}, {"of": "From the path's start over the saddle. The molecule can desorb instead, so this doesn't rank gases by how readily they react.", "rates": [{"celsius": 25, "log10_per_second": {"r²SCAN+rVV10": -6.0, "HSE06-D3(BJ)": -10.6, "rev-vdW-DF2": -2.7, "RPBE": null, "ωB97M-V on a cluster": -13.8}, "spread_in_decades": 11.1}]}, {"of": "Backwards from the path's end over the saddle. The molecule can desorb instead, so this doesn't rank gases by how readily they react.", "rates": [{"celsius": 25, "log10_per_second": {"r²SCAN+rVV10": -2.2, "HSE06-D3(BJ)": -4.8, "rev-vdW-DF2": 2.6, "RPBE": null, "ωB97M-V on a cluster": -7.6}, "spread_in_decades": 10.2}, {"celsius": 250, "log10_per_second": {"r²SCAN+rVV10": 4.0, "HSE06-D3(BJ)": 2.5, "rev-vdW-DF2": 6.7, "RPBE": null, "ωB97M-V on a cluster": 0.9}, "spread_in_decades": 5.8}, {"celsius": 600, "log10_per_second": {"r²SCAN+rVV10": 7.3, "HSE06-D3(BJ)": null, "rev-vdW-DF2": null, "RPBE": null, "ωB97M-V on a cluster": null}}]}]}, "notes": ["A separate search over sites and conformers found no product of this equation alone that lies more than 0.05 eV below this path's."], "states": {"about": "All of these are r²SCAN+rVV10's, unless a key names another method. An atom's number is its place in the cell, and a bonded neighbour is any atom within about 1.3 times the sum of the covalent radii, which at a saddle can be a mere contact. Energies count from the surface before the step, with any arriving gas far away. An imaginary wavenumber is from DFT's curvature along a direction that the optimiser's model gave, so its size is roughly a lower limit. Stiff vibrations are the harmonic ones above 1300 cm⁻¹, of the atoms around the reacting bonds alone. An atom's moment is that within its Voronoi cell. A slab's gap and edges are those of the whole thin slab at its k-points, surface states and underside included, so they aren't the material's own. Those points omit Γ, so they can overstate even the slab's gap, and serve only to compare states. Where a molecule has no bound empty level, its LUMO is a state of its box. The dipole is the whole cell's, and is positive where its positive end is on top. Bader's charges are left out where their basins were doubtful, and on a slab with covalent bonds between like atoms, where their signs can mislead. Hirshfeld's are on another scale, and are usually several times smaller. ", "in_order": [{"state": "the surface before the step", "is": "a minimum", "bonded_neighbours_Å": {"Ge46": "Ge39 2.44, Ge40 2.44, Ge37 2.44"}, "hirshfeld_charges_e": {"Ge46": 0.01}, "moments_muB": {"cell": 1.0, "Ge46": 0.6}, "gap_eV": {"r²SCAN+rVV10": 0.54, "HSE06-D3(BJ)": 0.88}, "band_edges_from_the_vacuum_eV": {"r²SCAN+rVV10": {"highest_filled": -4.71, "lowest_empty": -4.17}, "HSE06-D3(BJ)": {"highest_filled": -4.88, "lowest_empty": -4.0}}, "dipole_e_Å": -0.03}, {"state": "the arriving gas", "is": "a molecule of C₂F₆", "lengths_Å": {"F72–C73": 1.33}, "stiff_vibrations_per_cm": [1395], "bonded_neighbours_Å": {"F72": "C73 1.33", "C73": "F72 1.33, F75 1.33, F74 1.33, C76 1.55"}, "hirshfeld_charges_e": {"F72": -0.08, "C73": 0.25}, "homo_lumo_gap_eV": {"r²SCAN+rVV10": 9.82, "HSE06-D3(BJ)": 10.63}}, {"state": "the path's start", "is": "a minimum", "energy_eV": -0.12, "lengths_Å": {"Ge46–F72": 3.58, "F72–C73": 1.33}, "stiff_vibrations_per_cm": [1393], "bonded_neighbours_Å": {"Ge46": "Ge40 2.44, Ge39 2.44, Ge37 2.44", "F72": "C73 1.33", "C73": "F74 1.33, F75 1.33, F72 1.33, C76 1.55"}, "hirshfeld_charges_e": {"Ge46": 0.01, "F72": -0.08, "C73": 0.25}, "moments_muB": {"cell": 1.0, "Ge46": 0.57}, "gap_eV": {"r²SCAN+rVV10": 0.6, "HSE06-D3(BJ)": 0.94}, "dipole_e_Å": -0.02}, {"state": "the saddle", "is": "a saddle", "energy_eV": 1.06, "lengths_Å": {"Ge46–F72": 2.11, "F72–C73": 1.75}, "angles_deg": {"C73–F72–Ge46": 179}, "imaginary_wavenumber_per_cm": 617, "stiff_vibrations_per_cm": [1351], "bonded_neighbours_Å": {"Ge46": "F72 2.11, Ge39 2.43, Ge40 2.43, Ge37 2.43", "F72": "C73 1.75, Ge46 2.11", "C73": "F75 1.31, F74 1.31, F72 1.75, C76 1.51"}, "hirshfeld_charges_e": {"Ge46": 0.09, "F72": -0.19, "C73": 0.21}, "moments_muB": {"cell": 1.0, "C73": 0.34, "Ge46": 0.28}, "gap_eV": {"r²SCAN+rVV10": 0.85, "HSE06-D3(BJ)": 1.17}, "dipole_e_Å": -0.05}, {"state": "the path's end", "is": "a minimum", "energy_eV": 0.21, "lengths_Å": {"Ge46–F72": 1.78, "F72–C73": 2.83}, "stiff_vibrations_per_cm": [1388], "bonded_neighbours_Å": {"Ge46": "F72 1.78, Ge37 2.44, Ge39 2.44, Ge40 2.44", "F72": "Ge46 1.78", "C73": "F74 1.32, F75 1.32, C76 1.51"}, "hirshfeld_charges_e": {"Ge46": 0.17, "F72": -0.25, "C73": 0.16}, "moments_muB": {"cell": 1.0, "C73": 0.73}, "gap_eV": {"r²SCAN+rVV10": 1.48, "HSE06-D3(BJ)": 1.81}, "dipole_e_Å": -0.29}, {"state": "the surface after the step", "is": "a minimum", "lengths_Å": {"Ge46–F72": 1.77}, "bonded_neighbours_Å": {"Ge46": "F72 1.77, Ge39 2.44, Ge40 2.44, Ge37 2.44", "F72": "Ge46 1.77"}, "hirshfeld_charges_e": {"Ge46": 0.17, "F72": -0.26}, "gap_eV": {"r²SCAN+rVV10": 1.48, "HSE06-D3(BJ)": 1.81}, "band_edges_from_the_vacuum_eV": {"r²SCAN+rVV10": {"highest_filled": -4.99, "lowest_empty": -3.51}, "HSE06-D3(BJ)": {"highest_filled": -5.17, "lowest_empty": -3.36}}, "dipole_e_Å": -0.22}, {"state": "the leaving gas", "is": "a molecule of C₂F₅", "stiff_vibrations_per_cm": [1388], "bonded_neighbours_Å": {"C73": "F74 1.32, F75 1.32, C76 1.51"}, "hirshfeld_charges_e": {"C73": 0.15}, "moments_muB": {"molecule": 1.0, "C73": 0.74}, "homo_lumo_gap_eV": {"r²SCAN+rVV10": 3.37, "HSE06-D3(BJ)": 4.39}}]}, "structures": {"about": "Positions in Å of the reacting groups and the atoms that hold them, with the vacuum along +z. The minima and saddles are r²SCAN+rVV10's. The slab is periodic in its plane, so two bonded atoms may be printed a cell apart.", "the path's start": "Ge37 2.00 8.08 14.06; Ge39 4.00 4.62 14.07; Ge40 5.99 8.08 14.07; Ge46 3.99 6.92 14.86; F72 4.74 6.91 18.36; C73 4.92 6.88 19.68; F74 4.33 5.80 20.18; F75 4.36 7.97 20.22; C76 6.43 6.86 20.01; F77 7.02 7.95 19.50; F78 6.99 5.78 19.47; F79 6.61 6.84 21.33", "the saddle": "Ge37 1.99 8.09 14.06; Ge39 4.00 4.61 14.06; Ge40 6.01 8.09 14.07; Ge46 4.00 6.93 14.79; F72 4.05 6.91 16.90; C73 4.10 6.89 18.65; F74 3.45 5.80 19.00; F75 3.47 7.98 19.03; C76 5.57 6.87 18.99; F77 6.17 7.96 18.50; F78 6.15 5.78 18.47; F79 5.76 6.85 20.32", "the path's end": "Ge37 1.97 8.10 14.05; Ge39 4.00 4.59 14.06; Ge40 6.03 8.09 14.07; Ge46 4.00 6.93 14.74; F72 3.96 6.93 16.52; C73 4.38 6.82 19.31; F74 3.96 5.68 19.82; F75 3.98 7.87 20.02; C76 5.86 6.84 18.99; F77 6.19 7.96 18.34; F78 6.18 5.78 18.24; F79 6.61 6.78 20.12"}, "run_times": ["search for the step's paths with the learned potential PET-MAD and D3(BJ) (79 atoms): 769 s on 16 vCPUs (AMD EPYC).", "starts for a second search with the learned potential PET-MAD and D3(BJ) (79 atoms): 329 s on 8 vCPUs (AMD EPYC).", "searches for saddles and their ends with a learned potential, and not DFT (79 atoms): 47 s on one shared H100.", "single points on a second search's paths with the learned potential PET-MAD and D3(BJ) (79 atoms): 84 s on 4 vCPUs (AMD EPYC).", "search for the lowest product with the learned potential PET-MAD and D3(BJ) (79 atoms): 102 s on 16 vCPUs (Intel Xeon).", "first guesses at the step's saddles with the learned potential PET-MAD and D3(BJ) (79 atoms): 151 s on 16 vCPUs (Intel Xeon).", "relaxations with a learned potential, and not DFT (72 atoms): 15 s on one shared H100.", "checks of the proposed structures with the learned potential PET-MAD and D3(BJ) (79 atoms): 52 s on 8 vCPUs (AMD EPYC).", "single points of a molecule or a capped cluster in HSE06-D3(BJ), ωB97M-V, r²SCAN+rVV10, in a triple-zeta basis, in PySCF, 4 runs (7 to 14 atoms): 71 to 198 s each on 8 vCPUs (AMD EPYC).", "single points of a molecule or a capped cluster in HSE06-D3(BJ), ωB97M-V, r²SCAN+rVV10, in a triple-zeta basis, in PySCF, 3 runs (21 atoms): 567 to 633 s each on 16 vCPUs (Intel Xeon)."]}